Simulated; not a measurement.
{"formula": "Ca2V3O8", "space_group": "C2/m", "property": "vacancy", "of": {"defect": "O vacancy", "site": ["O", "4i", 0.3975, 0, 0.5455], "charge": 0}, "method": {"name": "r²SCAN+U (U = 1 eV on V) supercell, relaxed in a fixed cell", "program": "dft", "known_error": ""}, "notes": ["It is in a ferromagnetic supercell of 104 atoms that repeats every 11.5 Å.", "With a U, the energy of elemental O has a shift that is fitted to measured formation enthalpies.", "In the compound the chemical potential of O is at most its element's, and wherever it is lower, the vacancy costs less by as much.", "Only the neutral defect was calculated, though in a crystal with a gap a charged one may cost less.", "An element's sites are numbered in the order in which the structure lists them.", "The remaining notes are on the crystal's structure and ground state.", "r²SCAN+U can choose the wrong magnetic order, or give one to a crystal that really has none.", "A U can give moments to a compound with one d electron that really has none, as it does the metal SrVO₃, and VO₂, whose ions really pair."], "caution": "The crystal's structure or ground state is in some doubt; see the notes after the results.", "structure": {"cell": {"a": 11.136, "b": 6.189, "c": 4.872, "beta": 111.26}, "sites": [["Ca", "4i", 0.2758, 0, 0.8403], ["V", "2a", 0, 0, 0], ["V", "4h", 0, 0.2707, 0.5], ["O", "4i", 0.0996, 0, 0.3934], ["O", "4i", 0.3975, 0, 0.5455], ["O", "8j", 0.1039, 0.2183, 0.8866]], "relaxed_in": "r²SCAN+U (U = 1 eV on V)", "starting_structure": "a calculated one from the Materials Project"}, "values": {"formation_energy_with_its_atom_put_in_its_element_eV": 4.37, "element_as": "O₂'s fitted energy", "change_of_net_moment_muB": 2.0}, "ground_state": {"method": "r²SCAN+U", "program": "dft", "energy_above_hull_meV_per_atom": 23, "magnetic_order": "ferromagnetic", "kind_of_order_is_decided_in_this_method": false}, "notes_on_the_results": {"notes": ["Of the sites that DFT relaxed, the cheapest is O2.", "Relaxing moves the nearest atoms: 2 V by 0.35 Å outwards.", "The crystal's gap in r²SCAN+U is 0.96 eV, and the vacancy leaves 4.0 electrons in it, about 0.4 eV above the valence band. Further filled levels lie up to about 0.2 eV above the valence band.", "Taken as a simple anion's, the vacancy frees two electrons. A U can hold them on single atoms, so relaxations were started with them on chosen atoms, and with none chosen. In the lowest, they go mainly to 2 V at 4.5 Å from the empty site. The moment within those atoms' spheres is 1.3 μB, against 0.8 in the crystal. Of the three starts, two ended in that state. The start on 1 V at 1.9 Å and 1 V at 3.7 Å ended with them on 1 V at 3.7 Å and 1 V at 4.5 Å, 0.29 eV higher. Other placements may be lower.", "A learned potential (PET-OMat) gave DFT its first guesses, and found no other low minimum by pushing the atoms around this vacancy. Also relaxed: O1, 0.23 eV higher (its largest move is V's 0.21 Å and its highest filled level lies about 0.6 eV above the valence band); O3, 0.27 eV higher (its largest move is O's 0.35 Å and its highest filled level lies about 0.7 eV above the valence band).", "The remaining notes are on the crystal's structure and ground state.", "The magnetic order is undecided, since the lowest states are too close to rank with confidence.", "The gap depends on the order: in r²SCAN+U and on the same k-points, another state, with opposed spins and no net moment, has a gap that is 0.08 eV wider."]}, "run_times": {"this_property": ["The learned potential PET-OMat, relaxations of a supercell with a vacancy (103 atoms, 3 defect positions): 56 s on 16 vCPUs (Intel Xeon).", "r²SCAN+U relaxation in a fixed cell, 10 runs (2×2×2 k-mesh, spin-polarised): from 96 s (104 atoms, 5 steps) to 12 min (103 atoms, 15 steps) on 16 vCPUs (AMD EPYC), summing to 60 min.", "r²SCAN+U single point, 2 runs (13 atoms, spin-polarised): 18 s (256 k-points) and 24 s (64 k-points) on 4 vCPUs (Intel Xeon 6975P-C).", "r²SCAN+U single point (103 atoms, 32 k-points, spin-polarised): 2.8 min on 16 vCPUs (AMD EPYC).", "Together these used 17 vCPU-hours.", "Its runs, timed or not, include those on the perfect crystal, but not any shared ones behind its element's energy."]}}